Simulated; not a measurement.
{"formula": "C12H8ClNO2S2", "space_group": "P-1", "property": "refractive index and optical absorption", "method": {"name": "r²SCAN+rVV10 by independent particles, moved to HSE06's gap, without excitons, local fields, phonons or spin–orbit coupling", "program": "dft", "known_error": "In our tests on three crystals of molecules or rare-gas atoms the refractive index was 6 to 9% too high, partly because their relaxed cells are denser than the measured ones."}, "notes": ["Local fields, which are strong in a molecule or a molecular ion, would lower the index most along its bonds, and can halve the birefringence, though they hardly changed a carbonate's.", "The onsets rest on HSE06's gap, which is too narrow in such crystals, and leave out excitons, which lower a real edge and so take back much of that error, or reverse it. In our two tests, that gap lay 0.3 and 0.4 eV above the measured edge of absorption.", "Coordinates of k are in the reciprocal axes of the conventional cell."], "caution": "The crystal's structure or ground state is in some doubt; see the notes after the results.", "structure": {"cell": {"a": 6.868, "b": 7.743, "c": 11.32, "alpha": 81.56, "beta": 80.1, "gamma": 84.41}, "sites": [["C", "2i", 0.0136, 0.2128, 0.4052], ["C", "2i", 0.039, 0.2942, 0.6336], ["C", "2i", 0.1414, 0.6806, 0.4091], ["C", "2i", 0.1539, 0.721, 0.5237], ["C", "2i", 0.192, 0.1873, 0.4492], ["C", "2i", 0.2069, 0.2277, 0.5625], ["C", "2i", 0.229, 0.9055, 0.8813], ["C", "2i", 0.2394, 0.0597, 0.9264], ["C", "2i", 0.2411, 0.7461, 0.9564], ["C", "2i", 0.2605, 0.0529, 0.0473], ["C", "2i", 0.2674, 0.736, 0.078], ["C", "2i", 0.2746, 0.8947, 0.1212], ["H", "2i", 0.006, 0.1843, 0.3154], ["H", "2i", 0.0512, 0.3316, 0.7204], ["H", "2i", 0.2105, 0.9041, 0.7885], ["H", "2i", 0.231, 0.1846, 0.8697], ["H", "2i", 0.2687, 0.1727, 0.0845], ["H", "2i", 0.293, 0.6992, 0.5588], ["H", "2i", 0.2952, 0.8939, 0.2139], ["H", "2i", 0.3481, 0.2098, 0.5946], ["O", "2i", 0.2139, 0.5977, 0.7982], ["O", "2i", 0.2207, 0.4505, 0.9756], ["N", "2i", 0.2242, 0.5897, 0.906], ["S", "2i", 0.2888, 0.5324, 0.1723], ["S", "2i", 0.3664, 0.6002, 0.3251], ["Cl", "2i", 0.4026, 0.1096, 0.3578]], "relaxed_in": "r²SCAN+rVV10", "starting_structure": "a measured one from the Crystallography Open Database"}, "values": {"refractive_index_at_long_wavelengths": 1.94, "electronic_permittivity": 3.77, "refractive_index_at_589_nm": 2.04, "refractive_index_at_589_nm_by_polarisation": {"at 23° from a": 1.83, "at 29° from b": 2.0, "at 8° from c": 2.27}, "birefringence_at_long_wavelengths": 0.356, "birefringence_at_589_nm": 0.446, "abbe_number": null, "onset_of_direct_absorption_at_1_per_μm_eV": 2.54, "onset_above_band_gap_eV": 0.09, "onset_of_direct_absorption_at_10_per_μm_eV": 3.04, "direct_absorption_at_589_nm_per_μm": 0, "efficiency_of_an_ideal_solar_cell_0.5_μm_thick_by_direct_absorption_percent": 8.9}, "ground_state": {"method": "r²SCAN+rVV10", "program": "dft", "energy_above_hull_meV_per_atom": 387, "magnetic_order": "none"}, "notes_on_the_results": {"notes": ["Every transition is moved up by 0.78 eV, which makes the least direct gap 2.48 eV, as in HSE06. The band gap in HSE06 is 2.45 eV, and without phonons nothing is absorbed between the two.", "The transition across r²SCAN+rVV10's least direct gap, at a point near k = (−0.29, 0.39, 0.24), is forbidden or nearly so: its Kane energy 2|p|²/m is under 0.01 eV. The first transition at that point whose mean Kane energy is 1 eV or more lies 2.31 eV higher.", "Some polarisation reaches 1 per μm at 2.50 eV, and each has done so by 3.31 eV. But they don't all reach it at once until 4.27 eV.", "Up to 9 eV, the mean ε₂, smoothed by 0.1 eV, has peaks of 1.2 at 3.4 eV, 1.9 at 4.1 eV, 4.7 at 5.0 eV and 4.3 at 6.4 eV.", "The mean index rises by 0.1254 from 656 to 486 nm, for an Abbe number of 8.3, which doesn't count, since the crystal absorbs at or near those wavelengths.", "Sunlight (AM1.5G) offers 6.9 mA/cm² above the band gap of 2.45 eV, of which a film 500 nm thick on a mirror, with no reflection at its front, absorbs 4.5. With only the radiative loss of a perfect absorber with that gap, a film's efficiency would be 8.9%.", "The remaining notes are on the crystal's structure and ground state.", "In our tests on crystals of molecules, so narrow a gap in r²SCAN+rVV10 was typically 25 to 40% narrower than HSE06's, which may itself be too narrow."]}, "run_times": {"this_property": ["HSE06 single point with band energies (52 atoms, 18 k-points, bands at 8 k-points): 55 s on 32 vCPUs (Intel Xeon).", "r²SCAN+rVV10 single point with independent-particle optics (52 atoms, 32 k-points, 8-point k-mesh for the optics, 227 bands, k·p interpolation between the k-points): 75 s on 16 vCPUs (Intel Xeon).", "r²SCAN+rVV10 single point with independent-particle optics (52 atoms, 32 k-points, 1 k-point for the optics, 70 empty bands): 64 s on 16 vCPUs (Intel Xeon).", "Together these used 66 vCPU-minutes."]}}